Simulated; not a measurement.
{"material": "amorphous B₅₄Si₄₆ at 2.346 g/cm³", "family": "covalent amorphous films", "design": {"base": "B", "second": "Si", "second_percent": 46, "third": null, "third_percent": 0, "fourth": null, "fourth_percent": 0, "packing": 99}, "nominal_atomic_percent": {"B": 54.0, "Si": 46.0}, "method": "One cell of this glass, which learned potentials quenched from the melt and DFT then relaxed. One cell's values scatter about the glass's. Springs hindered gas molecules from forming while it was hot, and where there is Si they also hinder any O from bonding to C or H. The density is an input. So fast a quench leaves far more dangling bonds than a real film has, and the composition may really crystallise or unmix. VASP then calculated the cells in r²SCAN+rVV10 at one k-point, without spin. A cell counts as relaxed if no force is over 0.15 eV/Å. A learned potential proposes how the ions follow a strain or a field, and directions in which it slides are pinned. That can leave one cell's modulus a fifth too high. The moduli are Voigt's averages, an upper bound. Neighbours are counted within 0.4 Å of the sum of their covalent radii but not across four-membered rings, and their means are over the atoms other than hydrogen. The mean bond length averages each kind of bond's median, and leaves out bonds to hydrogen. The formation energy is from the elements' crystals and molecules, whose runs had their own cutoff and k-meshes, with no correction. The electrons' responses are plain r²SCAN's. The spectrum is of independent electrons on a finer mesh, with the empty bands raised by HSE06's shift. The index is at 633 nm, from ε∞ in a finite field, with that spectrum's dispersion. A defect's absorption can pull a cell's index below √ε∞.", "check_against_measurements": {"summary": "Against measurements on deposited films, at their measured densities, this method's mean error, and its root-mean-square error in a change, were: Young's modulus 15% high and 31% (9 cases, and 4 with no value); index 31% high and 76% (10 cases, and 7 with no value); dielectric constant κ 4% low and 23% (13 cases, and 1 with no value). Over amorphous materials of all sorts, they were 1% high and 2% for 50 bond lengths, and 1% high and 13% for 53 coordination numbers. The index did no better than predicting no change. No formation energy or thermal conductivity was compared.", "properties": {"Young's modulus": {"bar": "missed, with an error in a change of 31%, against a bar of 22% and 143% for predicting no change", "least_change_taken_as_resolved": "37%"}, "dielectric constant κ": {"bar": "missed, with an error in a change of 23%, against a bar of 15% and 40% for predicting no change", "least_change_taken_as_resolved": "27%"}, "mean bond length": {"bar": "missed, with an error in a change of 2.7% among films, against a bar of 2% and 22% for predicting no change", "least_change_taken_as_resolved": "4%"}, "mean coordination number": {"bar": "missed, with an error in a change of 13% (15% among films), against a bar of 10% and 69% for predicting no change", "least_change_taken_as_resolved": "17%"}}, "failed": {"refractive index": "an error in a change of 76%, against a bar of 3.5% and 18% for predicting no change"}}, "atoms_in_the_cell": {"B": 54, "Si": 46}, "density_g_per_cm3": 2.346, "youngs_modulus_gpa": 158.238, "mean_coordination": 4.86, "mean_bond_length_angstrom": 2.028, "formation_energy_ev_per_atom": 0.305, "pressure_gpa": -5.716, "bulk_modulus_gpa": 89.061, "shear_modulus_gpa": 65.72, "hse06_gap_between_levels_at_gamma_ev": 0.407, "failures": ["It gave no response to a field. The electrons didn't reach self-consistency."], "structure_from_the_learned_potential": {"cubic_cell_side_angstrom": 10.991, "positions_angstrom": {"B": [[6.289, 9.866, 0.04], [0.713, 0.935, 4.735], [1.062, 9.154, 2.679], [2.91, 8.624, 2.656], [0.308, 8.276, 1.17], [3.085, 7.218, 1.583], [0.28, 3.63, 7.575], [10.352, 3.319, 6.12], [4.763, 3.812, 0.67], [4.74, 10.022, 7.597], [7.66, 5.007, 7.471], [1.401, 6.849, 0.926], [4.709, 6.025, 9.173], [7.241, 8.711, 1.07], [10.284, 8.322, 2.609], [0.308, 8.161, 4.076], [1.35, 6.545, 4.027], [3.137, 5.048, 9.084], [7.967, 7.0, 9.553], [2.013, 8.339, 4.077], [10.62, 6.741, 1.66], [10.343, 0.567, 7.519], [7.71, 6.86, 7.789], [0.305, 2.651, 4.77], [10.443, 6.747, 3.456], [0.207, 10.884, 6.124], [5.528, 8.906, 1.32], [3.046, 7.029, 3.363], [4.654, 7.444, 0.767], [4.821, 7.462, 9.972], [10.089, 2.301, 7.503], [6.552, 0.561, 0.284], [2.163, 5.887, 2.355], [4.691, 8.986, 6.237], [4.637, 8.959, 10.799], [1.414, 2.175, 9.883], [6.344, 7.265, 8.961], [1.967, 2.184, 5.221], [2.001, 0.452, 6.009], [1.108, 3.641, 6.008], [4.623, 7.27, 6.217], [1.054, 0.099, 7.697], [0.465, 5.568, 2.734], [10.751, 2.015, 10.321], [3.023, 2.092, 6.723], [6.306, 7.345, 1.462], [1.991, 8.576, 1.173], [8.188, 5.396, 10.286], [5.272, 9.974, 4.714], [4.756, 4.475, 9.986], [7.966, 4.247, 9.057], [8.78, 5.758, 8.641], [10.087, 1.485, 5.772], [0.4, 1.711, 8.536]], "Si": [[1.691, 5.509, 5.728], [1.454, 5.608, 10.265], [3.1, 6.407, 7.334], [10.553, 9.442, 10.694], [6.279, 4.011, 2.327], [4.953, 3.958, 4.337], [5.675, 9.155, 9.087], [5.954, 3.83, 8.339], [8.269, 8.868, 10.189], [6.261, 6.039, 10.813], [6.662, 6.264, 3.092], [8.544, 4.25, 5.785], [8.645, 10.482, 8.353], [4.511, 9.845, 2.814], [3.145, 2.657, 3.633], [3.073, 9.717, 5.29], [8.435, 9.392, 2.561], [10.466, 0.569, 0.751], [9.883, 5.362, 0.379], [9.068, 2.59, 9.184], [4.878, 1.742, 0.532], [2.76, 9.655, 10.647], [8.214, 0.664, 1.553], [8.433, 7.975, 6.175], [8.403, 2.765, 2.676], [10.805, 5.532, 8.441], [0.908, 7.478, 7.494], [0.977, 0.193, 2.724], [2.956, 4.095, 1.75], [7.307, 1.162, 9.543], [6.228, 0.788, 5.373], [0.66, 3.564, 0.487], [4.968, 2.629, 6.325], [5.841, 6.126, 7.288], [2.995, 0.995, 10.306], [8.243, 1.994, 4.917], [3.367, 0.809, 2.242], [3.277, 0.421, 7.953], [4.64, 6.356, 4.424], [6.474, 0.155, 7.589], [7.093, 9.113, 4.593], [2.242, 3.268, 8.267], [1.165, 9.426, 8.927], [10.687, 8.861, 5.854], [8.682, 6.231, 4.436], [10.791, 3.605, 2.877]]}}, "structure_relaxed_by_dft": {"cubic_cell_side_angstrom": 10.991, "positions_angstrom": {"B": [[6.223, 9.821, 10.976], [0.746, 0.971, 4.703], [1.05, 9.161, 2.682], [2.943, 8.606, 2.652], [0.282, 8.235, 1.19], [3.111, 7.196, 1.628], [0.27, 3.697, 7.557], [10.375, 3.376, 6.1], [4.817, 3.83, 0.734], [4.754, 9.994, 7.536], [7.763, 5.016, 7.524], [1.34, 6.77, 1.046], [3.523, 6.196, 9.316], [7.22, 8.763, 1.095], [10.268, 8.321, 2.671], [0.367, 8.183, 4.111], [1.437, 6.587, 4.062], [3.143, 4.637, 9.151], [7.913, 7.025, 9.647], [2.063, 8.343, 4.102], [10.5, 6.762, 1.775], [10.336, 0.601, 7.425], [7.739, 6.862, 7.859], [0.344, 2.69, 4.778], [10.423, 6.783, 3.518], [0.23, 10.909, 6.072], [5.498, 8.859, 1.273], [3.109, 7.05, 3.381], [4.654, 7.352, 0.772], [4.653, 7.291, 9.918], [10.089, 2.329, 7.495], [6.501, 0.533, 0.228], [2.201, 5.873, 2.42], [4.9, 8.977, 6.162], [4.588, 8.862, 10.788], [1.402, 2.068, 9.851], [6.323, 7.25, 8.965], [2.013, 2.232, 5.231], [2.047, 0.497, 5.987], [1.113, 3.691, 6.025], [4.793, 7.278, 6.131], [1.057, 0.114, 7.703], [0.521, 5.637, 2.761], [10.743, 1.999, 10.284], [3.108, 2.059, 6.703], [6.301, 7.346, 1.478], [1.957, 8.551, 1.21], [8.115, 5.387, 10.395], [5.21, 10.033, 4.634], [4.751, 4.425, 9.957], [7.945, 4.251, 9.115], [8.811, 5.766, 8.789], [10.139, 1.524, 5.728], [0.405, 1.692, 8.481]], "Si": [[1.781, 5.529, 5.746], [1.42, 5.585, 10.34], [3.172, 6.565, 7.232], [10.547, 9.415, 10.714], [6.355, 4.02, 2.319], [5.026, 3.918, 4.296], [5.528, 9.06, 9.049], [5.939, 3.983, 8.268], [8.294, 8.88, 10.272], [6.149, 5.941, 10.707], [6.77, 6.232, 3.055], [8.573, 4.295, 5.805], [8.695, 10.418, 8.208], [4.504, 9.868, 2.744], [3.211, 2.591, 3.66], [3.16, 9.806, 5.252], [8.441, 9.465, 2.59], [10.46, 0.574, 0.741], [9.585, 5.221, 0.785], [9.026, 2.587, 9.152], [4.866, 1.761, 0.447], [2.719, 9.616, 10.668], [8.208, 0.681, 1.507], [8.419, 8.079, 6.259], [8.437, 2.803, 2.566], [10.842, 5.53, 8.525], [0.872, 7.483, 7.48], [0.971, 0.217, 2.697], [3.133, 4.144, 1.92], [7.467, 0.957, 9.553], [6.333, 0.826, 5.25], [0.513, 3.582, 0.426], [5.033, 2.629, 6.34], [5.938, 6.142, 7.288], [3.028, 0.938, 10.233], [8.318, 2.094, 4.842], [3.356, 0.834, 2.196], [3.289, 0.398, 7.881], [4.718, 6.315, 4.365], [6.518, 0.052, 7.441], [7.135, 9.388, 4.688], [2.174, 3.133, 8.172], [1.129, 9.407, 8.925], [10.721, 8.905, 5.858], [8.692, 6.288, 4.492], [10.905, 3.636, 2.81]]}}, "run_times": ["melt and quenches on learned NEPs in LAMMPS, and an anneal on PET-MAD-S 1.6, 6 runs (100 atoms): 3,920 to 4,036 s each on 4 vCPUs (AMD EPYC).", "r²SCAN+rVV10 relaxation in VASP, 6 runs (100 atoms): 272 to 557 s each on 16 vCPUs (AMD EPYC, Intel Xeon).", "r²SCAN response to a field in VASP, 2 runs (100 atoms): 1,123 to 1,375 s each on 16 vCPUs (AMD EPYC).", "r²SCAN+rVV10 force constants in VASP, 2 runs (100 atoms): 297 to 467 s each on 16 vCPUs (AMD EPYC, Intel Xeon).", "r²SCAN+rVV10 elastic constants in VASP, 6 runs (100 atoms): 546 to 952 s each on 16 vCPUs (AMD EPYC, Intel Xeon).", "HSE06 levels in VASP, 4 runs (100 atoms): 41 to 59 s each on 16 vCPUs (AMD EPYC, Intel Xeon).", "r²SCAN optical spectrum in VASP, 4 runs (100 atoms): 117 to 233 s each on 16 vCPUs (AMD EPYC, Intel Xeon).", "r²SCAN response to a field in VASP, with no result, 2 runs: 50 to 1,450 s each on 16 vCPUs (AMD EPYC)."]}